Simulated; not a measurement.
{"formula": "Cu2PSe4", "space_group": "I-42m", "property": "electric field gradients and quadrupole couplings", "method": {"name": "r²SCAN", "program": "dft", "known_error": "In our tests on 74 crystals, 83 quadrupole couplings of various elements lay typically 10% from the measured ones, and within 25% four times in five, though small ones can be far off."}, "notes": ["The gradients are for atoms at rest. Vzz is the tensor's principal value of largest size. A coupling is the size of eQVzz/h, for the isotope's tabulated quadrupole moment Q (Stone, IAEA, INDC(NDS)-0833, 2021)."], "caution": "Some of these results are doubtful; see the notes after them.", "structure": {"cell": {"a": 5.679, "c": 9.779}, "sites": [["Cu", "4d", 0, 0.5, 0.25], ["P", "2a", 0, 0, 0], ["Se", "8i", 0.238, 0.238, 0.1197]], "relaxed_in": "r²SCAN", "starting_structure": "a calculated one from the Open Quantum Materials Database"}, "values": {"sites": {"Cu": {"Vzz_1e21_V_per_m2": -0.94, "asymmetry": 0.0, "Vzz_axis": "along c", "isotope": "63Cu", "quadrupole_coupling_size_MHz": 4.98, "highest_NQR_line_MHz": 2.49}, "P": {"Vzz_1e21_V_per_m2": -0.34, "asymmetry": 0.0}, "Se": {"Vzz_1e21_V_per_m2": 41.2, "asymmetry": 0.19}}}, "ground_state": {"method": "r²SCAN", "program": "dft", "energy_above_hull_meV_per_atom": 0, "magnetic_order": "none"}, "notes_on_the_results": {"notes": ["By Löwdin's projections, Cu's d orbitals hold 9.71 electrons, and dxy + dx²−y² − (dxz + dyz)/2 − dz² is −0.05, with z along the axis of Vzz. These counts move charge from anions to cations, so they compare only between sites with like neighbours, and to about 0.03 electron. A positive imbalance makes Vzz more positive, but uneven p orbitals, which aren't counted, often outweigh it.", "At P and Se, a coarser mesh of k-points may change the gradient by up to a quarter, or by 0.04 × 10²¹ V/m² where it is small."]}, "run_times": {"this_property": ["r²SCAN single point with electric field gradients (7 atoms, 2,400 k-points): 20 s on 16 vCPUs (AMD EPYC).", "r²SCAN single point with electric field gradients (7 atoms, 1,152 k-points): 36 s on 4 vCPUs (AMD EPYC).", "r²SCAN single point (7 atoms, 600 k-points): 29 s on 4 vCPUs (AMD EPYC).", "Together these used 9.7 vCPU-minutes."]}}